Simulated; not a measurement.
{"formula": "CsGaVF6", "space_group": "P312", "property": "band gap", "method": {"name": "HSE06, without phonons or spin–orbit coupling", "program": "dft", "known_error": "In our tests on 44 magnetic insulators of 3d metals, HSE06 missed the measured gap, mostly an edge of absorption, by 0.7 eV on average, and was usually too wide."}, "notes": ["Whether the gap is direct is judged in the zone of the magnetic cell, which is twice as large as the crystal's primitive cell and folds its bands.", "Excitations within a partly filled d shell can absorb light far below this gap.", "The remaining notes are on the crystal's structure and ground state.", "r²SCAN+U can choose the wrong magnetic order, or give one to a crystal that really has none."], "caution": "The crystal's structure or ground state is in some doubt; see the notes after the results.", "values": {"band_gap_eV": 3.1, "gap_type": "indirect, but nearly direct", "least_direct_gap_eV": 3.12, "sizes_of_the_largest_moments_within_atomic_spheres_μB": {"V": 2.29}}, "structure": {"cell": {"a": 5.374, "c": 6.5}, "sites": [["Cs", "1a", 0, 0, 0], ["Ga", "1d", "1/3", "2/3", 0.5], ["V", "1f", "2/3", "1/3", 0.5], ["F", "6l", 0.0262, 0.3895, 0.3357]], "relaxed_in": "r²SCAN+U (U = 1 eV on V)", "starting_structure": "a calculated one from the Alexandria database"}, "ground_state": {"method": "r²SCAN+U", "program": "dft", "energy_above_hull_meV_per_atom": 32, "band_gap_eV": 2.19, "magnetic_order": "antiferromagnetic", "kind_of_order_is_decided_in_this_method": false}, "notes_on_the_results": {"notes": ["The remaining notes are on the crystal's structure and ground state.", "The magnetic order is undecided, since the lowest states are too close to rank with confidence.", "The gap depends on the order: in r²SCAN+U and on the same k-points, another state, with a net moment of 3.0 μB per formula unit, has a gap that is 0.06 eV narrower."]}, "run_times": {"this_property": ["HSE06 single point with band energies (18 atoms, 24 k-points, bands at 5 k-points, spin-polarised): 50 s on 16 vCPUs (AMD EPYC)."]}}